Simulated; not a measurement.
{"formula": "La2ScMg6", "space_group": "P6/mmm", "property": "orbital make-up of the electronic states", "method": {"name": "r²SCAN, with Löwdin's projections of the states", "program": "our DFT code", "known_error": "In our tests on 61 crystals, our DFT code and VASP agreed within 0.05 eV on a centre and 1 point on a share nine times in ten, but another choice of orbitals often changes a share by 10 to 60% of itself, and typically moves a centre by 0.1 eV, or by 0.3 for an early metal's d and 0.7 for a metal's p."}, "notes": ["Our DFT code projects the states on free atoms' orbitals, made orthogonal by Löwdin's method, and our own script averages over energy, so counts and shares are approximate.", "A shell's centre is the mean energy of the middle 80% of its filled states, over all its element's atoms, and its marks are the means around their 10% and 90% points. Its count includes its share of the bonds, so a formally empty shell has one too.", "Energies are from the Fermi level, and states are counted down to −12 eV, or −17 for La 5d and Sc 3d. A shell may have gaps between its marks, so its centre is a mean and needn't be a level. Weight in a distant band can pull a mark far out, and the centre too.", "Densities of states are of both spins, and are converged to about 5%, except beside narrow peaks and in dips. Those at the Fermi level are averaged over about 0.1 eV, so beside a steep edge they take in its tail.", "The rest of the states lies in shells that aren't named, such as most elements' outer s, or in no orbital, as between the atoms. Most metals' empty p shells aren't projected on, so their neighbours' counts and shares take in part of that weight.", "The d shells of La and Sc are wide enough to take in part of the neighbours' states, so their weight in the filled states and at the Fermi level can be too high.", "The f shell of La is empty in the free atom, so its count is mixed in from other states, and its weight in the filled states and at the Fermi level depends much on the projection."], "structure": {"cell": {"a": 9.182, "c": 3.296}, "sites": [["La", "2c", "1/3", "2/3", 0], ["Sc", "1a", 0, 0, 0], ["Mg", "6k", 0.3209, 0, 0.5]], "relaxed_in": "r²SCAN", "starting_structure": "a calculated one from the Alexandria database"}, "values": {"filled_shells": {"La 5d": {"electrons_per_atom": 3.1, "centre_eV": -1.31, "lower_mark_eV": -3.1, "upper_mark_eV": -0.3}, "La 4f": {"electrons_per_atom": 0.1, "centre_eV": -0.71, "lower_mark_eV": -2.0, "upper_mark_eV": -0.1}, "Sc 3d": {"electrons_per_atom": 2.0, "centre_eV": -0.94, "lower_mark_eV": -2.7, "upper_mark_eV": -0.1}}, "states_at_the_fermi_level_per_eV_per_atom": 0.89, "mean_states_per_eV_per_atom_in_ranges_from_the_fermi_level": {"−1.5 to 0 eV": 0.72, "−0.3 to 0 eV": 0.73, "0 to 0.3 eV": 0.86, "0 to 1.5 eV": 0.93}, "shares_at_the_fermi_level_percent": {"La 5d": 36, "Sc 3d": 24, "La 4f": 4, "the rest": 37}, "states_at_the_fermi_level_per_eV_per_atom_of_its_element": {"La 5d": 1.43, "La 4f": 0.15, "Sc 3d": 1.92}}, "ground_state": {"method": "r²SCAN", "program": "our DFT code", "energy_above_hull_meV_per_atom": 70, "magnetic_order": "none"}, "notes_on_the_results": {"notes": ["Within 1.5 eV of the Fermi level the density of states, per eV and atom and averaged over about 0.1 eV, is highest (1.46) at +1.15 eV. Within 1.5 eV of the Fermi level it is lowest (0.45) at the lower end of that range."]}, "run_times": {"this_property": ["Our DFT code, r²SCAN single point with density of states (9 atoms, 275 k-points, 1,620-point k-mesh for the density of states): 14 s on 16 vCPUs (AMD EPYC)."]}}